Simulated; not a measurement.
{"formula": "NaSi2N3", "space_group": "Cmc2_1", "property": "lattice thermal conductivity", "of": {"temperature_K": 600}, "method": {"name": "the phonons' Boltzmann equation with three-phonon, four-phonon and isotope scattering, and wave-like tunnelling between branches, on forces from r²SCAN", "program": "The DFT code, phono3py 4.13 and FourPhonon 1.3, with our own scripts for the force constants", "known_error": "In our test of r²SCAN near 300 K on 44 crystals that are bonded in three dimensions, it lay typically 13% above single crystals' measured values and 50% above polycrystals', and one in ten was off by a factor of 2."}, "notes": ["The crystal is taken as perfectly ordered, and any mixing of its elements on one kind of site, as in a solid solution, would usually lower the conductivity, and greatly if their masses differ widely.", "The conductivity is a mean over directions, for the perfect lattice as it is at 0 K, whether or not that survives to this temperature.", "The force constants were fitted to the forces in 118 randomly displaced supercells, with Born charges found by perturbation theory with r²SCAN.", "The strongest bonds set the cubic forces' share, which says little of a loosely held atom.", "The carriers' medians are weighted by the heat that each mode carries, and that of the free path needn't be the product of the other two. These medians follow whichever modes still carry the heat, so more scattering can raise them.", "Branches are counted from the lowest at each wavevector.", "The phonons' mesh has 810 wavevectors, and a listed mode's share of the heat is that of all its equivalent wavevectors together. The modes nearest Γ also stand for the longer waves that the mesh misses, so their shares, and those of the lowest frequencies, depend on the mesh.", "Tunnelling between branches is in the conductivity, and is left out of the shares of the heat and of the medians.", "The grains' walls are taken to scatter every phonon. The values by axis within one grain have the bulk crystal's tunnelling.", "An element's sites are numbered in the order in which the structure lists them.", "Wavevectors q are in the reciprocal axes of the conventional cell.", "The remaining notes are on the crystal's structure and ground state.", "The gap in r²SCAN is typically 20 to 30% too narrow, by our tests."], "values": {"conductivity_W_per_m_K": 17, "conductivity_by_axis_W_per_m_K": {"a": 16, "b": 17, "c": 19}, "isotopically_pure_conductivity_W_per_m_K": 17, "conductivity_in_100_nm_grains_W_per_m_K": 10, "conductivity_by_axis_within_one_100_nm_grain_W_per_m_K": {"a": 9.3, "b": 9.5, "c": 11}, "frequency_below_which_heat_is_carried_in_100_nm_grains_cm-1": {"50%": 157, "90%": 569}, "percent_of_heat_by_the_lowest_three_branches_in_100_nm_grains": 58, "lattice_thermal_diffusivity_mm2_per_s": 5.2, "isochoric_heat_capacity_MJ_per_m3_K": 3.35, "heat_carriers": {"median_free_path_nm": 64, "median_speed_km_per_s": 5.4, "median_lifetime_ps": 9.5, "percent_of_heat_capacity_that_carries_half_the_heat": 0.51}, "frequency_below_which_heat_is_carried_cm-1": {"50%": 106, "90%": 407}, "percent_of_heat_by_frequency_cm-1": {"0 to 100": 46, "100 to 200": 30, "200 to 300": 6, "300 to 400": 7, "400 to 500": 3, "500 to 600": 2, "over 600": 5}, "percent_of_heat_by_branch": {"1": 36, "2": 26, "3": 14, "4": 1, "5": 0, "6": 0, "7 to 36": 23}, "modes_that_carry_the_most_heat": [{"branch": 2, "at": "q = (0, 1/9, 0)", "equivalent_wavevectors": 2, "frequency_cm-1": 45, "speed_km_per_s": 6.5, "lifetime_ps": 96, "percent_of_heat": 3.4}, {"branch": 2, "at": "q = (0, 0, 1/9)", "equivalent_wavevectors": 2, "frequency_cm-1": 50, "speed_km_per_s": 6.4, "lifetime_ps": 84, "percent_of_heat": 3.3}, {"branch": 1, "at": "q = (0, 0, 1/9)", "equivalent_wavevectors": 2, "frequency_cm-1": 41, "speed_km_per_s": 5.4, "lifetime_ps": 110, "percent_of_heat": 3.1}, {"branch": 1, "at": "q = (0, 1/9, 0)", "equivalent_wavevectors": 2, "frequency_cm-1": 36, "speed_km_per_s": 5.4, "lifetime_ps": 130, "percent_of_heat": 3.1}, {"branch": 1, "at": "q = (1/5, 1/9, 0)", "equivalent_wavevectors": 4, "frequency_cm-1": 59, "speed_km_per_s": 6.1, "lifetime_ps": 52, "percent_of_heat": 2.9}, {"branch": 1, "at": "q = (0, 1/9, 1/9)", "equivalent_wavevectors": 4, "frequency_cm-1": 55, "speed_km_per_s": 5.4, "lifetime_ps": 59, "percent_of_heat": 2.7}, {"branch": 1, "at": "q = (1/5, 0, 1/9)", "equivalent_wavevectors": 4, "frequency_cm-1": 63, "speed_km_per_s": 6.0, "lifetime_ps": 47, "percent_of_heat": 2.7}, {"branch": 2, "at": "q = (1/5, 1/9, 0)", "equivalent_wavevectors": 4, "frequency_cm-1": 63, "speed_km_per_s": 6.2, "lifetime_ps": 43, "percent_of_heat": 2.5}], "heat_capacity_weighted_anharmonic_linewidth_percent_of_frequency": 1.3, "cubic_forces_at_classical_thermal_displacements_percent_of_harmonic": 17, "four_phonon_percent_of_heat_carrying_phonons_scattering": 10, "tunnelling_percent_of_conductivity": 4}, "structure": {"cell": {"a": 9.453, "b": 5.489, "c": 4.875}, "sites": [["Na", "4a", 0, 0.1638, 0], ["Si", "8b", 0.1708, 0.3462, 0.4728], ["N", "4a", 0, 0.2735, 0.5152], ["N", "8b", 0.2192, 0.3747, 0.1253]], "relaxed_in": "r²SCAN", "starting_structure": "a calculated one from the Materials Project"}, "ground_state": {"method": "r²SCAN", "program": "dft", "energy_above_hull_meV_per_atom": 0, "magnetic_order": "none"}, "notes_on_the_results": {"notes": ["The conductivity would be 12% higher without four-phonon scattering, and unchanged in the relaxation-time approximation.", "Our own correction for the longest sound waves, which phono3py's mesh samples poorly, gives 16% of the conductivity.", "Tunnelling isn't calculated again for the mean values without four-phonon scattering, with one isotope of each element and in grains, but is held at 0.69 W/(m K).", "By the fitted force constants, the lowest optical mode at Γ is 203 cm⁻¹, moving the atoms mostly along a, with 91% of its kinetic energy on Na; and the lowest mode of the waves that double the cell, at the zone-boundary point q = (1, 0, 0), is 100 cm⁻¹, with 39% of its kinetic energy on N (36% on N2), 37% on Si and 24% on Na.", "A separate calculation of its harmonic spectrum, by frozen waves, found no imaginary mode at its own wavevectors."]}, "run_times": {"this_property": ["Drawing of randomly displaced supercells: 2 s on 4 vCPUs (Intel Xeon).", "r²SCAN single point, 60 runs: from 5 s (60 atoms, 2×2×2 k-mesh) to 14 s (60 atoms, 12 k-points) on 16 vCPUs, summing to 8.8 min.", "r²SCAN single point, 62 runs: from 5 s (36 atoms, 12 k-points) to 20 s (48 atoms, 2×2×2 k-mesh) on 4 vCPUs, summing to 11 min.", "r²SCAN DFPT permittivity and Born charges with their ground state (12 atoms, 72 k-points, further k-points of its own for the field's response): 8 s on 16 vCPUs (AMD EPYC).", "phono3py and FourPhonon, phonon Boltzmann transport with three-phonon scattering and randomly sampled four-phonon processes, after a fit of force constants to given forces (12 atoms, 810 three-phonon q-points): 4.1 min on 16 vCPUs (AMD EPYC).", "Together these used 4.2 vCPU-hours."]}}